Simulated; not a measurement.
{"formula": "BaSbO(BO3)", "space_group": "Pnma", "property": "lattice thermal conductivity", "of": {"temperature_K": 600}, "method": {"name": "the phonons' Boltzmann equation by relaxation times, with three-phonon and isotope scattering, and wave-like tunnelling between branches, on forces from r²SCAN", "program": "The DFT code and phono3py 4.13, with our own scripts for the force constants", "known_error": "In our tests near 300 K, some in PBEsol, crystals that were too anharmonic for this method or had imaginary modes came out at 0.3 to 4 times the measured value."}, "notes": ["The crystal is taken as perfectly ordered, and any mixing of its elements on one kind of site, as in a solid solution, would usually lower the conductivity, and greatly if their masses differ widely.", "An element's sites are numbered in the order in which the structure lists them.", "Wavevectors q are in the reciprocal axes of the conventional cell.", "The values leave out spin–orbit coupling.", "The remaining notes are on the crystal's structure and ground state.", "The gap in r²SCAN is typically 20 to 30% too narrow, by our tests."], "caution": "Some of these results are doubtful; see the notes after them.", "values": {"conductivity_W_per_m_K": null}, "structure": {"cell": {"a": 8.662, "b": 5.076, "c": 9.824}, "sites": [["Ba", "4c", 0.0063, 0.25, 0.1883], ["Sb", "4c", 0.1964, 0.25, 0.5523], ["B", "4c", 0.298, 0.25, 0.9511], ["O", "4c", 0.3036, 0.25, 0.0908], ["O", "4c", 0.4132, 0.25, 0.5802], ["O", "8d", 0.2061, 0.5101, 0.3856]], "relaxed_in": "r²SCAN", "starting_structure": "a guess, made by putting other elements into another crystal's structure, and relaxing or resizing it with learned potentials"}, "ground_state": {"method": "r²SCAN", "program": "dft", "energy_above_hull_meV_per_atom": 0, "magnetic_order": "none"}, "notes_on_the_results": {"notes": ["The conductivity isn't settled, since the fitted force constants give imaginary phonons, among them one of 24i cm⁻¹ at q = (0, 0, 1/2) (in the Brillouin zone of Pnma), moving the atoms mostly along b, with 56% of its kinetic energy on Sb, 27% on Ba and 16% on O (11% on O1), so the crystal may be unstable at 0 K in this method, though the error from the fit or the k-points can be as large in a soft mode.", "With the imaginary modes simply left out, phono3py gives 1.3 W/(m K) at 600 K, as a mean over directions, with principal values from 0.70 to 2.3. That is by relaxation times and tunnelling, and without four-phonon scattering. It may be far off, and counts as no value. In our test in DFT, five real crystals with modes of up to 110i cm⁻¹ came out at 0.3 to 1.9 times their measured conductivities.", "In its harmonic spectrum, by frozen waves, a mode at Γ or on the zone's boundary is too soft, beside the calculation's noise, to be sure of its frequency or that it's real."]}, "run_times": {"this_property": ["Drawing of randomly displaced supercells: 2 s on 4 vCPUs (Intel Xeon).", "r²SCAN single point, 54 runs: from 8 s (140 atoms, 1 k-point) to 28 s (140 atoms, 4 k-points) on 16 vCPUs (AMD EPYC), summing to 15 min.", "r²SCAN DFPT permittivity and Born charges with their ground state (28 atoms, 24 k-points, further k-points of its own for the field's response): 21 s on 16 vCPUs (AMD EPYC).", "phono3py, harmonic phonons, after a fit of force constants to given forces (28 atoms, 225 q-points): 2.4 min on 16 vCPUs (AMD EPYC).", "phono3py, phonon Boltzmann transport by relaxation times with three-phonon scattering, after a fit of force constants to given forces (28 atoms, 225 q-points): 3.8 min on 16 vCPUs (AMD EPYC).", "Together these used 5.8 vCPU-hours."]}}